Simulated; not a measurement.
{"formula": "NaYO2", "space_group": "R-3m", "property": "relaxed structure and formation energy", "method": {"name": "r²SCAN", "program": "dft", "known_error": "On oxides and halides in our tests, it missed measured formation enthalpies by 0.07 eV per atom and volumes by 1% on average. Its competing phases and elements may have used any of our builds. Put on one zero, their energies agreed within 0.13 meV per atom in nine of ten, but about one magnetic run in fifty ended in another state."}, "notes": ["A learned potential took the relaxation's first steps, and DFT finished it. No distortion of lower symmetry was looked for, except any that an order of spins or orbitals brings, so the crystal may be unstable against one.", "The hull is built from a list of measured and predicted phases of these elements, in the same method. Most of those were relaxed by a learned potential and then loosely by DFT, which in a few left the potential's cell as it was.", "In our tests the cohesive energies of 22 transition metals missed by 0.4 eV per atom on average, and a compound carries its elements' errors in proportion.", "The formation energy is relative to bcc Na, hcp Y (ferromagnetic in r²SCAN, unlike the real metal; the moments lower that metal by about 40 meV per Y atom) and O₂ molecules.", "The gap in r²SCAN is typically 20 to 30% too narrow, by our tests."], "values": {"formation_energy_eV_per_atom": -3.043, "energy_above_hull_meV_per_atom": 10, "cohesive_energy_eV_per_atom": 5.76, "band_gap_eV": 5.16, "gap_is_direct": false, "least_direct_gap_eV": 5.17, "density_g_per_cm3": 4.34, "volume_Å3_per_atom": 13.78, "magnetic_order": "none", "dimensions_of_bonding": 3, "is_polar": false, "nearest_neighbours_Å": {"Y–O": 2.29, "Na–O": 2.52}, "neighbours": {"Na": "6 O at 2.52 Å [NaO₆ octahedron, angles 85 to 95°]", "Y": "6 O at 2.29 Å [YO₆ octahedron, angles 84 to 96°]", "O": "3 Y at 2.29 Å and 3 Na at 2.52 Å"}, "shortest_distances_of_other_pairs_Å": {"Na–Y": 3.38, "Na–Na": 3.4, "Y–Y": 3.4}, "lowest_mixture_of_other_formulas": [{"formula": "Y2O3", "space_group": "Ia-3", "share_of_atoms": 0.625, "formation_energy_eV_per_atom": -3.871, "structure_is_from": "the Materials Project"}, {"formula": "Na2O", "space_group": "Fm-3m", "share_of_atoms": 0.375, "formation_energy_eV_per_atom": -1.356, "structure_is_from": "the Materials Project"}], "energy_above_that_mixture_meV_per_atom": -115}, "measured": ["Measured on NaYO2 (C2/c): volume 13.62 Å³/atom (diffraction)."], "structure": {"cell": {"a": 3.402, "c": 16.491}, "sites": [["Na", "3a", 0, 0, 0], ["Y", "3b", 0, 0, 0.5], ["O", "6c", 0, 0, 0.2377]], "relaxed_in": "r²SCAN", "before_relaxation": {"source": "a calculated one from the Alexandria database", "space_group": "R-3m", "cell": {"a": 3.433, "c": 16.768}, "sites": [["Na", "3a", 0, 0, 0], ["Y", "3b", 0, 0, 0.5], ["O", "6c", 0, 0, 0.2372]]}}, "notes_on_the_results": {"notes": ["Through its 6 O, Na shares edges with 6 Na and 6 Y, and corners with 6 Y. Through its 6 O, Y shares edges with 6 Na and 6 Y, and corners with 6 Na.", "The crystal lies 10 meV per atom above another structure of this formula, a measured one (COD 2106965) in space group C2/c. That structure has a formation energy of −3.053 eV per atom and 13.6 Å³ per atom, and is listed with 16 atoms in its primitive cell. On its own mesh of k-points, that structure's gap is 5.1 eV in r²SCAN.", "The relaxed crystal is itself among the listed phases, one built by analogy with a form of NaHoO₂.", "No moments survive from a start with parallel spins.", "The band gap is indirect, from a point near k = (0.12, 0.11, 0.02) to the zone-boundary point k = (0, 0.5, 1). The least direct gap lies at Γ. Here k is in the reciprocal axes of the conventional cell."]}, "run_times": {"relaxation_and_ground_state": ["The learned potential PET-MAD, first guess at the structure, which DFT may not use (4 atoms): 12 s on 4 vCPUs (AMD EPYC).", "r²SCAN single point, 2 runs (4 atoms): 5 s (196 k-points, spin-polarised) and 12 s (864 k-points) on 4 vCPUs (Intel Xeon).", "r²SCAN relaxation (4 atoms, 196 k-points, 4 steps): 6 s on 4 vCPUs (Intel Xeon).", "r²SCAN single point with band energies, 3 runs (4 atoms, 196 k-points): from 5 s (bands at 15 k-points) to 7 s (bands at 23 k-points) on 4 vCPUs (Intel Xeon), summing to 18 s.", "Together these used 3.5 vCPU-minutes."]}}